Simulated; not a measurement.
{"material": "PbZr₀.₅Ti₀.₅O₃/Ba₀.₅Pb₀.₅TiO₃ on PbZr₀.₅Ti₀.₅O₃(001)", "family": "junctions of perovskite oxides", "design": {"substrate": "PbZr0.5Ti0.5O3", "face": "001", "first": "PbZr0.5Ti0.5O3", "second": "Ba0.5Pb0.5TiO3"}, "junction": "PbZr₀.₅Ti₀.₅O₃/Ba₀.₅Pb₀.₅TiO₃ on PbZr₀.₅Ti₀.₅O₃(001)", "structure": "perovskite", "substrate": "PbZr₀.₅Ti₀.₅O₃", "face": "(001)", "method": {"program": "dft", "version": "0.2.0 for most permittivities and relaxations of superlattices", "settings": "PAW at 520 eV. Each layer is relaxed in r²SCAN as a strained bulk crystal. Its band edges are those of a dielectric-dependent hybrid, which is PBE0 with its share of exact exchange set once to the inverse of the layer's electronic permittivity in r²SCAN. r²SCAN adds the shifts from a finer k-mesh and from spin–orbit coupling. The potentials at the atoms of an r²SCAN superlattice line up the two layers, whose middles are held while the interfaces relax, and the barriers are the mean of its two interfaces'."}, "check_against_measurements": {"summary": "The barrier for holes was compared with five measured junctions (Schafranek et al., 2011; Treske et al., 2015; Baniecki et al., 2017; Kim et al., 2019; Hoffmann et al., 2026), which are too few for a verdict. Two of the five are photoemission values that their authors think 0.3 and 0.4 eV too small, and two more junctions were left out since laboratories disagree. Its mean error was 0.58 eV in a value, more than the measured values' mean size of 0.34 eV, and 0.43 eV in a change between two junctions, which beats predicting no change (0.73 eV) only through one of the five. Two barriers calculated as 1.1 eV were measured as 0.16 and 0.30 eV, and one calculated as −0.54 eV as 0.15 eV. HSE06, which hadn't been chosen beforehand, did better on the same five, with 0.37 eV in a value and 0.16 eV in a change. The barrier for electrons did worse than predicting no change, with a mean error of 1.2 eV on six junctions, whose values were derived from valence offsets and gaps, or from tunnelling fits that their authors call underestimates (Kim et al., 2017 and 2019; Cho et al., 2021). Alloys and the gaps are unchecked.", "properties": {"barrier for holes": {"bar": "missed, with too few cases, an error in a change of 0.43 eV, against a bar of 0.35 and 0.73 for predicting no change, and an error in a value of 0.58 eV, against a bar of 0.17", "least_change_taken_as_resolved": "0.75 eV"}}, "failed": {"barrier for electrons": "an error in a change of 0.83 eV, against a bar of 0.13 and 0.27 for predicting no change"}}, "warnings": "An alloy is one small ordered cell, the interfaces are undoped, and the atoms don't vibrate. Whether a layer could be grown, or would relax its strain, separate or take another structure, is untested. Each bulk layer keeps a centre of inversion, so a ferroelectric is calculated unpolarised. The superlattice's free planes can polarise. In five junctions with a titanate, barring their moves in the plane changed the r²SCAN line-up by up to 0.05 eV. Relaxed in the DFT code's r²SCAN, eleven alloys' lattice constants lay from 0.1% below to 0.8% above the interpolated ones, so an alloy's strains can be out by that much. Two B cations in equal amounts are in rock-salt order, whose gap may be far from a random alloy's. The layers share an AO plane at one interface and a BO₂ plane at the other, and the barriers are the mean of the two. Those planes leave no charge even where the cations' valences differ, so any electron gas is left out.", "definitions": "The barrier for electrons is the second layer's conduction edge less the first's, and that for holes is the first's valence edge less the second's. Of the four methods, the last is the result, and the only one that the check against measurements speaks of. The substrate only sets the lattice in the plane. Strain is positive under tension, against a lattice that in an alloy is interpolated linearly between calculated ones.", "barriers_from_the_first_layer_into_the_second_eV": {"r²SCAN": {"electrons": -0.737, "holes": 0.216}, "HSE06": {"electrons": -0.783, "holes": 0.232}, "dielectric-dependent hybrid": {"electrons": -0.76, "holes": 0.22}, "that hybrid with spin–orbit coupling": {"electrons": -0.733, "holes": 0.202}}, "calculated_alignment": "staggered (type II)", "layers": [{"material": "PbZr₀.₅Ti₀.₅O₃", "is_an_ordered_model_of_an_alloy": true, "strains_along_the_cell_vectors_in_the_plane_percent": [0.0, 0.0], "principal_strains_in_the_plane_percent": [0.0, 0.0], "strain_along_the_growth_percent": -0.15, "mean_bonds_A": {"Zr–O": 2.098, "Ti–O": 1.973}, "mean_B_O_B_angles_degrees": {"in the plane": 164.8, "across the plane": 163.2}, "electronic_permittivity_r2scan": 6.69, "share_of_exact_exchange": 0.149, "orbitals_of_the_edges_r2scan": {"valence": {"O 2p": 0.76, "Pb 6s": 0.234}, "conduction": {"O 2p": 0.01, "Zr 4d": 0.22, "Ti 3d": 0.743, "Pb 6p": 0.025}}, "gap_eV": {"r²SCAN": 2.427, "HSE06": 3.277, "dielectric-dependent hybrid": 3.198, "that hybrid with spin–orbit coupling": 3.16}, "structure_before_relaxing_A": {"symbols": ["O", "O", "O", "O", "O", "O", "O", "O", "O", "O", "O", "O", "Zr", "Ti", "Ti", "Zr", "Pb", "Pb", "Pb", "Pb"], "cell": [[5.705, 0.0, 0.0], [0.0, 5.705, 0.0], [0.0, 0.0, 8.068]], "positions": [[1.283625, 1.568875, -0.201702], [4.136125, 1.283625, 0.201702], [1.568875, 4.421375, -0.201702], [4.421375, 4.136125, 0.201702], [0.285247, 0.0, 2.017], [2.567253, 2.8525, 2.017], [1.283625, 1.568875, 4.235702], [4.136125, 1.283625, 3.832298], [1.568875, 4.421375, 4.235702], [4.421375, 4.136125, 3.832298], [-0.285247, 0.0, 6.051], [3.137747, 2.8525, 6.051], [0.0, 0.0, 0.0], [2.8525, 2.8525, 0.0], [0.0, 0.0, 4.034], [2.8525, 2.8525, 4.034], [2.8525, 0.0, 2.017], [0.0, 2.8525, 2.017], [2.8525, 0.0, 6.051], [0.0, 2.8525, 6.051]]}, "structure_after_relaxing_A": {"symbols": ["O", "O", "O", "O", "O", "O", "O", "O", "O", "O", "O", "O", "Zr", "Ti", "Ti", "Zr", "Pb", "Pb", "Pb", "Pb"], "cell": [[5.705, 0.0, 0.0], [0.0, 5.705, 0.0], [-0.029146, 0.0, 8.055781]], "positions": [[1.34782, 1.564111, 7.82337], [4.131814, 1.368447, 0.227367], [1.54404, 4.336553, 7.828414], [4.328034, 4.140889, 0.232411], [0.289001, 0.013964, 2.078352], [2.548926, 2.866464, 1.949538], [1.264741, 1.484053, 4.255258], [4.214893, 1.288389, 3.795479], [1.460961, 4.416611, 4.260302], [4.411113, 4.220947, 3.800524], [5.386854, -0.013964, 5.977429], [3.126928, 2.838536, 6.106243], [0.0, 0.0, 0.0], [2.8525, 2.8525, 0.0], [-0.014573, 0.0, 4.027891], [2.837927, 2.8525, 4.027891], [2.882372, -0.033538, 2.007376], [-0.044445, 2.818962, 2.020515], [2.793482, 0.033538, 6.048406], [0.015299, 2.886038, 6.035266]]}}, {"material": "Ba₀.₅Pb₀.₅TiO₃", "is_an_ordered_model_of_an_alloy": true, "strains_along_the_cell_vectors_in_the_plane_percent": [1.77, 1.77], "principal_strains_in_the_plane_percent": [1.77, 1.77], "strain_along_the_growth_percent": -1.26, "mean_bonds_A": {"Ti–O": 1.997}, "mean_B_O_B_angles_degrees": {"in the plane": 179.3, "across the plane": 180.0}, "electronic_permittivity_r2scan": 6.77, "share_of_exact_exchange": 0.148, "orbitals_of_the_edges_r2scan": {"valence": {"O 2p": 0.76, "Pb 6s": 0.239}, "conduction": {"Ti 3d": 0.998}}, "gap_eV": {"r²SCAN": 1.906, "HSE06": 2.726, "dielectric-dependent hybrid": 2.658, "that hybrid with spin–orbit coupling": 2.629}, "structure_before_relaxing_A": {"symbols": ["O", "O", "O", "O", "O", "O", "O", "O", "O", "O", "O", "O", "Ti", "Ti", "Ti", "Ti", "Ba", "Pb", "Ba", "Pb"], "cell": [[5.705, 0.0, 0.0], [0.0, 5.705, 0.0], [0.0, 0.0, 7.846155]], "positions": [[1.283625, 1.568875, -0.196131], [4.136125, 1.283625, 0.196131], [1.568875, 4.421375, -0.196131], [4.421375, 4.136125, 0.196131], [0.285283, 0.0, 1.961539], [2.567217, 2.8525, 1.961539], [1.283625, 1.568875, 4.119209], [4.136125, 1.283625, 3.726946], [1.568875, 4.421375, 4.119209], [4.421375, 4.136125, 3.726946], [-0.285283, 0.0, 5.884616], [3.137783, 2.8525, 5.884616], [0.0, 0.0, 0.0], [2.8525, 2.8525, 0.0], [0.0, 0.0, 3.923078], [2.8525, 2.8525, 3.923078], [2.8525, 0.0, 1.961539], [0.0, 2.8525, 1.961539], [2.8525, 0.0, 5.884616], [0.0, 2.8525, 5.884616]]}, "structure_after_relaxing_A": {"symbols": ["O", "O", "O", "O", "O", "O", "O", "O", "O", "O", "O", "O", "Ti", "Ti", "Ti", "Ti", "Ba", "Pb", "Ba", "Pb"], "cell": [[5.705, 0.0, 0.0], [0.0, 5.705, 0.0], [0.0, 0.0, 7.829224]], "positions": [[1.417498, 1.435005, 7.828998], [4.287508, 1.435006, 0.000354], [1.417492, 4.269994, 7.828869], [4.287502, 4.269995, 0.000226], [0.000334, -0.000138, 1.957306], [2.85213, 2.852583, 1.957306], [1.417498, 1.435005, 3.914837], [4.287508, 1.435006, 3.914257], [1.417492, 4.269994, 3.914966], [4.287502, 4.269995, 3.914386], [5.704666, 0.000138, 5.871918], [2.85287, 2.852417, 5.871918], [-0.0, -0.0, -0.0], [2.8525, 2.8525, 0.0], [-0.0, -0.0, 3.914612], [2.8525, 2.8525, 3.914612], [2.852438, 1.7e-05, 1.957306], [-0.000206, 2.852575, 1.957306], [2.852562, -1.7e-05, 5.871918], [0.000206, 2.852425, 5.871918]]}}], "superlattice": {"thicknesses_A": {"Ba₀.₅Pb₀.₅TiO₃": 21.5, "PbZr₀.₅Ti₀.₅O₃": 26.2}, "atoms_held": [1, 3, 6, 8, 11, 14, 17, 20, 23, 26, 29, 31, 34, 36, 39, 42, 45, 48, 51, 53, 56, 59, 63, 66, 70, 73, 76, 79, 82, 85, 89, 92, 95, 98, 102, 105, 108, 111, 115, 118], "structure_before_relaxing_A": {"symbols": ["O", "O", "O", "O", "O", "O", "O", "O", "O", "O", "O", "O", "O", "O", "O", "O", "O", "O", "O", "O", "O", "O", "O", "O", "O", "O", "O", "O", "O", "O", "O", "O", "O", "Ti", "Ti", "Ti", "Ti", "Ti", "Ti", "Ti", "Ti", "Ti", "Ti", "Ti", "Ba", "Ba", "Ba", "Pb", "Pb", "Pb", "Ba", "Ba", "Pb", "Pb", "Pb", "O", "O", "O", "O", "O", "O", "O", "O", "O", "O", "O", "O", "O", "O", "O", "O", "O", "O", "O", "O", "O", "O", "O", "O", "O", "O", "O", "O", "O", "O", "O", "O", "O", "O", "O", "O", "O", "O", "O", "Zr", "Zr", "Zr", "Ti", "Ti", "Ti", "Ti", "Ti", "Ti", "Ti", "Zr", "Zr", "Zr", "Pb", "Pb", "Pb", "Pb", "Pb", "Pb", "Pb", "Pb", "Pb", "Pb", "Pb", "Pb", "Pb"], "cell": [[5.705, 0.0, 0.0], [0.0, 5.705, 0.0], [-0.094724, 0.0, 47.711654]], "positions": [[1.322773, 1.435005, 47.711428], [1.417498, 1.435005, 7.828998], [1.417498, 1.435005, 15.658222], [4.287508, 1.435006, 7.829578], [4.287508, 1.435006, 15.658802], [1.322768, 4.269994, 47.711299], [1.417492, 4.269994, 7.828869], [1.417492, 4.269994, 15.658093], [4.287502, 4.269995, 7.82945], [4.287502, 4.269995, 15.658674], [0.000334, 5.704862, 1.957306], [0.000334, 5.704862, 9.78653], [0.000334, 5.704862, 17.615754], [2.85213, 2.852583, 1.957306], [2.85213, 2.852583, 9.78653], [2.85213, 2.852583, 17.615754], [1.417498, 1.435005, 3.914837], [1.417498, 1.435005, 11.744061], [1.417498, 1.435005, 19.573285], [4.287508, 1.435006, 3.914257], [4.287508, 1.435006, 11.743481], [4.287508, 1.435006, 19.572705], [1.417492, 4.269994, 3.914966], [1.417492, 4.269994, 11.74419], [1.417492, 4.269994, 19.573414], [4.287502, 4.269995, 3.914386], [4.287502, 4.269995, 11.74361], [4.287502, 4.269995, 19.572834], [-0.000334, 0.000138, 5.871918], [-0.000334, 0.000138, 13.701142], [2.85287, 2.852417, 5.871918], [2.85287, 2.852417, 13.701142], [2.85287, 2.852417, 21.530366], [-0.0, -0.0, 0.0], [-0.0, -0.0, 7.829224], [-0.0, -0.0, 15.658448], [2.8525, 2.8525, 7.829224], [2.8525, 2.8525, 15.658448], [-0.0, -0.0, 3.914612], [-0.0, -0.0, 11.743836], [-0.0, -0.0, 19.57306], [2.8525, 2.8525, 3.914612], [2.8525, 2.8525, 11.743836], [2.8525, 2.8525, 19.57306], [2.852438, 1.7e-05, 1.957306], [2.852438, 1.7e-05, 9.78653], [2.852438, 1.7e-05, 17.615754], [-0.000206, 2.852575, 1.957306], [-0.000206, 2.852575, 9.78653], [-0.000206, 2.852575, 17.615754], [2.852562, 5.704983, 5.871918], [2.852562, 5.704983, 13.701142], [0.000206, 2.852425, 5.871918], [0.000206, 2.852425, 13.701142], [0.000206, 2.852425, 21.530366], [1.369679, 1.564111, 23.3119], [1.340533, 1.564111, 31.367681], [1.311387, 1.564111, 39.423462], [4.124527, 1.368447, 23.771678], [4.095381, 1.368447, 31.827459], [4.066235, 1.368447, 39.88324], [4.131814, 1.368447, 0.227367], [1.565899, 4.336553, 23.316944], [1.536753, 4.336553, 31.372725], [1.507607, 4.336553, 39.428506], [4.320747, 4.140889, 23.776722], [4.291601, 4.140889, 31.832503], [4.262455, 4.140889, 39.888284], [4.328034, 4.140889, 0.232411], [0.281714, 0.013964, 25.622663], [0.252568, 0.013964, 33.678444], [0.223422, 0.013964, 41.734225], [2.541639, 2.866464, 25.493849], [2.512493, 2.866464, 33.54963], [2.483347, 2.866464, 41.605411], [1.257454, 1.484053, 27.799569], [1.228308, 1.484053, 35.85535], [1.199162, 1.484053, 43.911131], [4.207606, 1.288389, 27.33979], [4.17846, 1.288389, 35.395571], [4.149314, 1.288389, 43.451352], [1.453674, 4.416611, 27.804613], [1.424528, 4.416611, 35.860394], [1.395382, 4.416611, 43.916175], [4.403826, 4.220947, 27.344835], [4.37468, 4.220947, 35.400616], [4.345534, 4.220947, 43.456397], [5.408713, 5.691036, 21.465959], [5.379567, 5.691036, 29.52174], [5.350421, 5.691036, 37.577521], [5.321275, 5.691036, 45.633302], [3.119641, 2.838536, 29.650554], [3.090495, 2.838536, 37.706335], [3.061349, 2.838536, 45.762116], [-0.007287, -0.0, 23.544311], [-0.036433, -0.0, 31.600092], [-0.065579, -0.0, 39.655873], [2.845213, 2.8525, 23.544311], [2.816067, 2.8525, 31.600092], [2.786921, 2.8525, 39.655873], [2.8525, 2.8525, -0.0], [-0.02186, -0.0, 27.572202], [-0.051006, -0.0, 35.627983], [-0.080152, -0.0, 43.683764], [2.83064, 2.8525, 27.572202], [2.801494, 2.8525, 35.627983], [2.772348, 2.8525, 43.683764], [2.875085, 5.671462, 25.551687], [2.845939, 5.671462, 33.607468], [2.816793, 5.671462, 41.663249], [5.653268, 2.818962, 25.564826], [5.624122, 2.818962, 33.620607], [5.594976, 2.818962, 41.676388], [2.815341, 0.033538, 21.536936], [2.786195, 0.033538, 29.592717], [2.757049, 0.033538, 37.648498], [2.727903, 0.033538, 45.704279], [0.008012, 2.886038, 29.579577], [-0.021134, 2.886038, 37.635358], [-0.05028, 2.886038, 45.691139]]}, "structure_after_relaxing_A": {"symbols": ["O", "O", "O", "O", "O", "O", "O", "O", "O", "O", "O", "O", "O", "O", "O", "O", "O", "O", "O", "O", "O", "O", "O", "O", "O", "O", "O", "O", "O", "O", "O", "O", "O", "Ti", "Ti", "Ti", "Ti", "Ti", "Ti", "Ti", "Ti", "Ti", "Ti", "Ti", "Ba", "Ba", "Ba", "Pb", "Pb", "Pb", "Ba", "Ba", "Pb", "Pb", "Pb", "O", "O", "O", "O", "O", "O", "O", "O", "O", "O", "O", "O", "O", "O", "O", "O", "O", "O", "O", "O", "O", "O", "O", "O", "O", "O", "O", "O", "O", "O", "O", "O", "O", "O", "O", "O", "O", "O", "O", "Zr", "Zr", "Zr", "Ti", "Ti", "Ti", "Ti", "Ti", "Ti", "Ti", "Zr", "Zr", "Zr", "Pb", "Pb", "Pb", "Pb", "Pb", "Pb", "Pb", "Pb", "Pb", "Pb", "Pb", "Pb", "Pb"], "cell": [[5.705, 0.0, 0.0], [0.0, 5.705, 0.0], [-0.094724, 0.0, 47.711654]], "positions": [[1.356545, 1.337566, 47.628581], [1.417498, 1.435005, 7.828998], [1.405277, 1.368279, 15.643067], [4.287508, 1.435006, 7.829578], [4.302274, 1.366353, 15.658805], [1.374799, 4.19269, 47.637586], [1.417492, 4.269994, 7.828869], [1.436314, 4.201908, 15.656159], [4.287502, 4.269995, 7.82945], [4.261564, 4.202005, 15.681719], [0.040672, 5.597552, 1.932462], [0.000334, 5.704862, 9.78653], [0.025147, 5.576587, 17.617556], [2.926398, 2.830403, 1.95797], [2.85213, 2.852583, 9.78653], [2.820147, 2.805624, 17.616729], [1.469327, 1.417687, 3.922304], [1.417498, 1.435005, 11.744061], [1.426694, 1.339027, 19.652205], [4.337132, 1.37072, 3.904552], [4.287508, 1.435006, 11.743481], [4.291597, 1.352706, 19.561208], [1.499948, 4.24119, 3.919578], [1.417492, 4.269994, 11.74419], [1.431172, 4.175098, 19.59002], [4.377778, 4.255877, 3.890238], [4.287502, 4.269995, 11.74361], [4.280653, 4.17508, 19.512451], [0.000847, 5.649898, 5.874338], [-0.000334, 0.000138, 13.701142], [2.958573, 2.85306, 5.867482], [2.85287, 2.852417, 13.701142], [2.964965, 2.748248, 21.53087], [5.592101, 0.186793, 47.668014], [0.0, 0.0, 7.829224], [-0.00063, 0.170128, 15.648941], [2.8525, 2.8525, 7.829224], [2.841353, 2.966054, 15.677081], [5.60573, 0.071926, 3.902272], [0.0, 0.0, 11.743836], [-0.012287, 0.187116, 19.571981], [2.674862, 2.860305, 3.902061], [2.8525, 2.8525, 11.743836], [2.851142, 2.996889, 19.585485], [2.811211, 0.03697, 1.929637], [2.852438, 1.7e-05, 9.78653], [2.846823, 0.067722, 17.631684], [5.497473, 3.086799, 1.977156], [-0.000206, 2.852575, 9.78653], [-0.008141, 3.134731, 17.587479], [2.817403, 0.008536, 5.877606], [2.852562, 5.704983, 13.701142], [5.522174, 2.959744, 5.890205], [0.000206, 2.852425, 13.701142], [5.659604, 3.124646, 21.451646], [1.514044, 1.385628, 23.408151], [1.340533, 1.564111, 31.367681], [1.318634, 1.525645, 39.429531], [4.165415, 1.37581, 23.627683], [4.095381, 1.368447, 31.827459], [4.022077, 1.303137, 39.818312], [4.302452, 1.341435, 0.015728], [1.430297, 4.164431, 23.443484], [1.536753, 4.336553, 31.372725], [1.48951, 4.290231, 39.476611], [4.277215, 4.141786, 23.658291], [4.291601, 4.140889, 31.832503], [4.289204, 4.086117, 39.842097], [4.302783, 4.176445, 0.017694], [0.180496, 5.578891, 25.618533], [0.252568, 0.013964, 33.678444], [0.098509, 5.596517, 41.750364], [2.668005, 2.72268, 25.490515], [2.512493, 2.866464, 33.54963], [2.569605, 2.717945, 41.620563], [1.305046, 1.403424, 27.744649], [1.228308, 1.484053, 35.85535], [1.35541, 1.288254, 43.831139], [4.188886, 1.24146, 27.409095], [4.17846, 1.288389, 35.395571], [4.204467, 1.300263, 43.581597], [1.411232, 4.346499, 27.778187], [1.424528, 4.416611, 35.860394], [1.243252, 4.235285, 43.816517], [4.433725, 4.161932, 27.412409], [4.37468, 4.220947, 35.400616], [4.288299, 4.244052, 43.615954], [5.612176, 5.53389, 21.470818], [5.399406, 5.61991, 29.52399], [5.350421, 5.691036, 37.577521], [5.53563, 5.591832, 45.73129], [3.110404, 2.761819, 29.647941], [3.090495, 2.838536, 37.706335], [2.885655, 2.699547, 45.778214], [-0.010458, 0.083397, 23.552634], [-0.036433, 0.0, 31.600092], [-0.072594, 0.056945, 39.647924], [2.81871, 2.952731, 23.527675], [2.816067, 2.8525, 31.600092], [2.812539, 2.909984, 39.636746], [2.735028, 2.979191, 47.690977], [-0.046633, 0.085599, 27.591896], [-0.051006, 0.0, 35.627983], [-0.068249, 0.091796, 43.713225], [2.831476, 2.935696, 27.581082], [2.801494, 2.8525, 35.627983], [2.759323, 2.93859, 43.690719], [2.826065, 0.282417, 25.505534], [2.845939, 5.671462, 33.607468], [2.814878, 0.259104, 41.684199], [5.654972, 3.123523, 25.55421], [5.624122, 2.818962, 33.620607], [-0.069746, 3.125808, 41.749136], [2.83071, 0.329895, 21.553634], [2.780039, 0.185636, 29.591767], [2.757049, 0.033538, 37.648498], [2.71241, 0.265733, 45.738678], [-0.013133, 3.04534, 29.55593], [-0.021134, 2.886038, 37.635358], [5.572024, 3.185213, 45.774038]]}}, "run_times": ["r²SCAN relaxation of a strained layer in the DFT code, 4 runs (20 atoms): 38 to 196 s each on 16 vCPUs (AMD EPYC, Intel Xeon).", "r²SCAN bands and permittivity of a strained layer in the DFT code, 2 runs (20 atoms): 106 to 241 s each on 16 vCPUs (AMD EPYC, Intel Xeon).", "r²SCAN, HSE06, dielectric-dependent hybrid and spin–orbit levels of a strained layer in the DFT code, 2 runs (20 atoms): 244 to 314 s each on 16 vCPUs (Intel Xeon).", "r²SCAN relaxation of the superlattice (120 atoms): 499 s on 16 vCPUs (Intel Xeon).", "r²SCAN relaxation of the superlattice (120 atoms): 212 s on 16 vCPUs (Intel Xeon)."]}